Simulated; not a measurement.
{"formula": "TlFe2Se2", "space_group": "Cmcm", "property": "band gap and magnetic moments under pressure", "method": {"name": "r²SCAN, from cells of slightly less and more volume with the shape and atoms relaxed, at 0 K", "program": "dft", "known_error": "In our tests of r²SCAN on nine mostly stiff crystals without moments, the gap's dE/d ln V was on average 1.0 eV from the measured one and its dE/dP 7 meV per GPa, though a soft crystal's error per GPa can be many times that, and those tests say nothing of a magnet's slopes."}, "notes": ["The remaining notes are on the crystal's structure and ground state.", "The ground state's band edges weren't searched for again with spin–orbit coupling, so its gap with that may be too wide. The ground state's two gaps alone don't show whether spin–orbit coupling has inverted the bands.", "In square sheets of Fe in tetrahedra, r²SCAN gives moments that are too large, and often a gap. Real crystals with such sheets are mostly metals, with smaller moments or, as in FeSe and LiFeAs, no magnetic order.", "r²SCAN can choose the wrong magnetic order, or give one to a crystal that really has none.", "r²SCAN puts the magnetic metals Cr, Fe and Co too low in energy beside many of their compounds, so this crystal's energy above the hull may be too high."], "caution": "Some of these results are doubtful; see the notes after them.", "structure": {"cell": {"a": 5.534, "b": 14.499, "c": 5.436}, "sites": [["Tl", "4c", 0, 0.2464, 0.25], ["Fe", "8e", 0.2264, 0, 0], ["Se", "4c", 0, 0.5989, 0.25], ["Se", "4c", 0, 0.8839, 0.25]], "relaxed_in": "r²SCAN", "starting_structure": "a calculated one from the Materials Project"}, "values": {"gap_slope_with_pressure_meV_per_GPa": -15.4, "gap_slope_with_log_volume_eV": 0.65, "least_direct_gap_slope_with_log_volume_eV": 0.53, "log_moment_slope_with_log_volume": 0.18, "hydrostatic_bulk_modulus_GPa": 41.9}, "ground_state": {"method": "r²SCAN", "program": "dft", "energy_above_hull_meV_per_atom": 26, "band_gap_eV": 0.22, "band_gap_with_spin_orbit_eV": 0.2, "magnetic_order": "antiferromagnetic", "kind_of_order_is_decided_in_this_method": false}, "notes_on_the_results": {"notes": ["With 1% less and more volume (steps of 0.01 in ln V), and the shape and atoms relaxed, in the same magnetic order, the pressure changes by +0.43 and −0.41 GPa, which is a bulk modulus of 41.9 GPa. Each 1% of volume changes a by 0.30%, b by 0.45% and c by 0.25%.", "The r²SCAN gap changes by −7 meV when squeezed and by +6 meV when stretched, so dE/d ln V is 0.65 eV and dE/dP is −15.4 meV per GPa.", "The least direct gap changes by −6 meV when squeezed and by +5 meV when stretched, so its dE/d ln V is 0.53 eV and its dE/dP is −12.7 meV per GPa.", "The integral of the spin density's size, which is 1.34 μB per atom, changes by −0.18% when squeezed and by +0.18% when stretched, so d ln m/d ln V is 0.18.", "A slope of under 1 eV in the volume is within the method's error, so even its sign is unsure.", "Spin–orbit coupling may invert the bands, and these values, which leave it out, could then be far off.", "The remaining notes are on the crystal's structure and ground state.", "The crystal's relaxation began in space group I4/mmm with 5 atoms in the primitive cell, and didn't keep that symmetry.", "The magnetic order is undecided, since the states that were compared may fill their orbitals differently."]}, "run_times": {"this_property": ["r²SCAN relaxation in a fixed cell, 7 runs (20 atoms, 96 k-points, spin-polarised): from 26 s (1 step) to 77 s (5 steps) on 16 vCPUs (AMD EPYC), summing to 5.7 min.", "r²SCAN single point with band energies, 3 runs (20 atoms, 96 k-points, bands at 125 k-points, spin-polarised): 61 to 69 s each on 16 vCPUs (AMD EPYC), summing to 3.2 min.", "Together these used 2.4 vCPU-hours."]}}